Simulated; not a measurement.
{"material": "amorphous Si₅₄B₂₁Al₁₆Y₉ oxynitride with 47% N", "family": "silicate glasses and oxynitrides", "design": {"base": "Si", "second": "Y", "second_percent": 9, "third": "B", "third_percent": 21, "fourth": "Al", "fourth_percent": 16, "nitrogen": 47}, "nominal_atomic_percent": {"Al": 6.58, "B": 8.63, "N": 27.68, "O": 31.22, "Si": 22.19, "Y": 3.7}, "method": "One cell of this glass, which learned potentials quenched from the melt and DFT then relaxed. One cell's values scatter about the glass's. Springs kept the hot anions from pairing. So fast a quench leaves more disorder than a real glass has, and the composition may really crystallise or unmix. VASP then calculated the cells in r²SCAN+rVV10 at one k-point, without spin. A cell counts as relaxed if no force is over 0.15 eV/Å. A learned potential proposes how the ions follow a strain or a field, and directions in which it slides are pinned. That can leave one cell's modulus a fifth too high. The moduli are Voigt's averages, an upper bound. Neighbours are counted within 1.32 times the cation's usual distance to its three nearest anions, and their means are over the cations. The mean bond length averages each kind of bond's median. The formation energy is from the elements' crystals and molecules, whose runs had their own cutoff and k-meshes, with no correction. The electrons' responses are plain r²SCAN's. The spectrum is of independent electrons on a finer mesh, with the empty bands raised by HSE06's shift. Tauc's line is fitted where α is 30,000 to 200,000 per cm, and no gap is given where it ends well below the cells' lowest transitions. The index is at 633 nm, from ε∞ in a finite field, with that spectrum's dispersion.", "check_against_measurements": {"summary": "Against measurements on dense films and bulk glasses of oxides and oxynitrides, this method's mean error, and its root-mean-square error in a change, were: density 1% low and 5% (45 cases); Young's modulus 18% low and 21% (29 cases); index 1% high and 3% (34 cases); dielectric constant κ 3% low and 37% (76 cases); Tauc gap 13% low and 23% (31 cases, and 1 with no value). Over amorphous materials of all sorts, they were 1% high and 2% for 50 bond lengths, and 1% high and 13% for 53 coordination numbers. No formation energy or thermal conductivity was compared.", "properties": {"density": {"bar": "met", "least_change_taken_as_resolved": "12%"}, "Young's modulus": {"bar": "missed, with an error in a change of 21% (23% among films), against a bar of 11% and 64% for predicting no change", "least_change_taken_as_resolved": "26%"}, "refractive index": {"bar": "missed, with an error in a change of 4.1% among films, against a bar of 3.5% and 19% for predicting no change", "least_change_taken_as_resolved": "7%"}, "dielectric constant κ": {"bar": "missed, with an error in a change of 37% (45% among films), against a bar of 15% and 90% for predicting no change", "least_change_taken_as_resolved": "45%"}, "Tauc gap": {"bar": "missed, with an error in a change of 23%, against a bar of 9% and 39% for predicting no change", "least_change_taken_as_resolved": "26%"}, "mean bond length": {"bar": "missed, with an error in a change of 2.7% among films, against a bar of 2% and 22% for predicting no change", "least_change_taken_as_resolved": "4%"}, "mean coordination number": {"bar": "missed, with an error in a change of 13% (15% among films), against a bar of 10% and 69% for predicting no change", "least_change_taken_as_resolved": "17%"}}}, "caution": "Some of these results are doubtful; see the notes after them.", "atoms_in_the_cell": {"Al": 7, "B": 9, "N": 28, "O": 32, "Si": 22, "Y": 4}, "density_g_per_cm3": 2.975, "youngs_modulus_gpa": 138.023, "mean_coordination": 3.976, "mean_bond_length_angstrom": 1.773, "formation_energy_ev_per_atom": -2.075, "bulk_modulus_gpa": 98.606, "shear_modulus_gpa": 54.481, "failures": [], "structure_from_the_learned_potential": {"cubic_cell_side_angstrom": 10.665, "positions_angstrom": {"Al": [[2.505, 7.809, 5.557], [6.49, 1.251, 4.192], [1.786, 2.265, 5.473], [8.876, 7.54, 8.244], [4.799, 6.292, 4.185], [4.559, 9.632, 10.504], [8.213, 1.138, 1.627]], "B": [[0.965, 5.175, 10.523], [9.862, 1.898, 8.418], [4.035, 5.324, 6.463], [5.499, 5.637, 0.399], [4.332, 10.019, 4.953], [4.652, 2.332, 8.774], [10.402, 0.534, 4.448], [10.354, 9.21, 10.005], [6.442, 8.115, 8.796]], "N": [[9.418, 0.024, 5.416], [9.973, 7.871, 1.694], [10.29, 1.582, 9.572], [2.489, 0.04, 8.526], [6.534, 5.782, 4.65], [4.164, 2.689, 2.191], [3.694, 6.375, 5.633], [8.546, 8.194, 4.482], [6.991, 1.091, 5.877], [9.434, 2.073, 7.168], [9.094, 8.925, 9.485], [3.226, 2.643, 8.896], [5.945, 4.494, 1.066], [0.307, 1.871, 4.447], [6.317, 3.093, 3.906], [1.425, 3.817, 2.559], [10.313, 10.184, 3.329], [6.162, 9.133, 9.655], [4.852, 0.467, 4.118], [10.003, 1.851, 1.726], [1.474, 4.781, 9.296], [3.333, 9.111, 4.436], [7.537, 10.647, 7.964], [4.731, 10.013, 6.433], [7.025, 7.27, 7.982], [6.829, 2.244, 1.348], [7.95, 3.942, 9.775], [4.392, 9.271, 1.625]], "O": [[5.735, 2.879, 9.34], [1.772, 1.386, 0.331], [5.461, 7.697, 3.457], [4.861, 1.313, 7.772], [2.61, 0.451, 2.757], [8.333, 6.188, 2.66], [7.119, 8.328, 1.597], [5.008, 6.808, 0.958], [9.241, 5.807, 8.559], [0.808, 7.408, 4.82], [9.904, 7.966, 6.923], [7.625, 3.955, 6.257], [8.181, 6.458, 0.124], [3.401, 8.497, 9.61], [4.228, 0.672, 10.333], [2.56, 0.893, 6.067], [5.279, 5.597, 9.698], [1.753, 8.787, 2.155], [3.82, 5.188, 3.169], [0.832, 8.667, 9.487], [9.262, 6.017, 5.157], [3.067, 2.712, 4.32], [9.772, 3.997, 3.553], [10.305, 4.969, 0.326], [5.113, 4.367, 6.299], [3.383, 5.063, 7.692], [10.655, 10.123, 0.524], [7.731, 0.225, 3.231], [1.706, 5.965, 0.714], [7.986, 0.211, 0.194], [1.451, 3.468, 6.755], [2.211, 8.325, 7.227]], "Si": [[0.092, 2.813, 2.953], [0.193, 9.226, 2.03], [2.809, 1.208, 9.788], [8.779, 9.823, 4.063], [2.167, 9.046, 8.646], [3.754, 1.452, 3.309], [6.095, 0.283, 7.025], [8.477, 0.784, 6.647], [9.953, 7.543, 5.412], [5.799, 3.257, 2.269], [8.965, 5.208, 10.058], [8.411, 7.347, 1.462], [0.155, 1.216, 0.395], [7.736, 9.987, 9.576], [3.094, 9.526, 2.758], [2.268, 3.908, 8.154], [3.046, 3.808, 2.933], [7.928, 6.57, 4.206], [3.508, 0.325, 7.178], [5.524, 8.062, 1.929], [6.422, 4.199, 5.184], [6.718, 3.303, 0.02]], "Y": [[0.233, 5.815, 2.511], [6.785, 4.985, 8.09], [9.751, 3.813, 5.768], [3.206, 6.3, 9.784]]}}, "structure_relaxed_by_dft": {"cubic_cell_side_angstrom": 10.649, "positions_angstrom": {"Al": [[2.484, 7.795, 5.531], [6.477, 1.242, 4.173], [1.777, 2.26, 5.484], [8.877, 7.526, 8.223], [4.786, 6.294, 4.182], [4.558, 9.607, 10.469], [8.206, 1.133, 1.619]], "B": [[0.96, 5.157, 10.55], [9.873, 1.896, 8.397], [4.0, 5.315, 6.46], [5.509, 5.636, 0.397], [4.328, 9.982, 4.933], [4.645, 2.338, 8.755], [10.405, 0.528, 4.451], [10.338, 9.187, 9.991], [6.418, 8.097, 8.738]], "N": [[9.421, 0.016, 5.425], [9.952, 7.86, 1.688], [10.324, 1.546, 9.536], [2.473, 0.048, 8.518], [6.507, 5.77, 4.682], [4.15, 2.678, 2.193], [3.663, 6.362, 5.623], [8.515, 8.189, 4.485], [6.989, 1.093, 5.858], [9.427, 2.082, 7.156], [9.079, 8.903, 9.471], [3.226, 2.65, 8.898], [5.926, 4.477, 1.048], [0.31, 1.87, 4.439], [6.309, 3.085, 3.893], [1.422, 3.821, 2.561], [10.311, 10.154, 3.334], [6.149, 9.11, 9.616], [4.843, 0.451, 4.099], [9.985, 1.85, 1.722], [1.457, 4.767, 9.319], [3.326, 9.082, 4.418], [7.528, 0.0, 7.956], [4.733, 9.996, 6.417], [7.035, 7.278, 7.918], [6.821, 2.236, 1.347], [7.951, 3.924, 9.756], [4.38, 9.256, 1.615]], "O": [[5.739, 2.881, 9.304], [1.783, 1.382, 0.357], [5.496, 7.69, 3.461], [4.85, 1.314, 7.75], [2.586, 0.441, 2.764], [8.291, 6.19, 2.664], [7.114, 8.343, 1.582], [5.015, 6.802, 0.966], [9.247, 5.802, 8.556], [0.796, 7.371, 4.776], [9.919, 7.946, 6.912], [7.606, 3.93, 6.25], [8.149, 6.442, 0.125], [3.4, 8.479, 9.57], [4.236, 0.669, 10.313], [2.549, 0.877, 6.056], [5.291, 5.617, 9.67], [1.747, 8.754, 2.143], [3.825, 5.186, 3.162], [0.839, 8.636, 9.483], [9.23, 6.015, 5.15], [3.048, 2.708, 4.32], [9.758, 4.003, 3.552], [10.278, 4.981, 0.371], [5.084, 4.353, 6.3], [3.358, 5.08, 7.701], [10.64, 10.106, 0.522], [7.73, 0.231, 3.228], [1.716, 5.956, 0.752], [7.984, 0.209, 0.186], [1.454, 3.481, 6.752], [2.201, 8.358, 7.182]], "Si": [[0.095, 2.811, 2.949], [0.192, 9.21, 2.022], [2.809, 1.211, 9.784], [8.774, 9.814, 4.067], [2.151, 9.04, 8.621], [3.739, 1.44, 3.308], [6.09, 0.286, 7.006], [8.472, 0.787, 6.643], [9.928, 7.536, 5.396], [5.782, 3.251, 2.256], [8.956, 5.197, 10.057], [8.39, 7.339, 1.456], [0.162, 1.217, 0.395], [7.724, 9.968, 9.553], [3.087, 9.501, 2.743], [2.255, 3.909, 8.169], [3.042, 3.802, 2.931], [7.88, 6.571, 4.207], [3.496, 0.301, 7.164], [5.523, 8.066, 1.929], [6.395, 4.178, 5.182], [6.716, 3.28, 0.008]], "Y": [[0.249, 5.838, 2.558], [6.78, 4.988, 8.073], [9.737, 3.836, 5.77], [3.199, 6.29, 9.801]]}}, "notes_on_the_results": {"known_limit": "Over the 6 cells of amorphous Si₅₄B₂₁Al₁₆Y₉ oxynitride with 47% N, 7 of the 52 B atoms have only two neighbours. The learned potential's fast quench often leaves such atoms, so boron's coordination here, and the properties that depend on it, needn't be a real glass's."}, "run_times": ["melt and quench on the learned potential PET-MAD-S 1.6 (with VASP's single points, to correct its pressure), 6 runs (100 to 102 atoms): 5,002 to 6,083 s each on 4 vCPUs (AMD EPYC, Intel Xeon).", "r²SCAN+rVV10 relaxation in VASP, 6 runs (100 to 102 atoms): 202 to 717 s each on 16 vCPUs (AMD EPYC, Intel Xeon).", "r²SCAN response to a field in VASP, 4 runs (100 to 102 atoms): 658 to 1,582 s each on 16 vCPUs (AMD EPYC, Intel Xeon).", "r²SCAN+rVV10 force constants in VASP, 4 runs (100 to 102 atoms): 645 to 818 s each on 16 vCPUs (AMD EPYC, Intel Xeon).", "r²SCAN+rVV10 elastic constants in VASP, 6 runs (100 to 102 atoms): 588 to 1,280 s each on 16 vCPUs (AMD EPYC, Intel Xeon).", "HSE06 levels in VASP, 4 runs (100 to 102 atoms): 114 to 254 s each on 16 vCPUs (AMD EPYC, Intel Xeon).", "r²SCAN optical spectrum in VASP, 4 runs (100 to 102 atoms): 377 to 656 s each on 16 vCPUs (AMD EPYC, Intel Xeon)."]}